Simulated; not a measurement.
{"formula": "CeAsOSe2", "space_group": "P2_1/m", "property": "electric field gradients and quadrupole couplings", "method": {"name": "r²SCAN", "program": "dft", "known_error": "In our tests on 74 crystals, none a known magnet or with a U, 83 quadrupole couplings lay typically 10% from the measured ones, but small ones can be far off, and in four salts with nearly degenerate d orbitals Fe's Mössbauer splittings were mostly 1.6 to 3 times too large."}, "notes": ["The gradients are for atoms at rest. Vzz is the tensor's principal value of largest size. A coupling is the size of eQVzz/h, for the isotope's tabulated quadrupole moment Q (Stone, IAEA, INDC(NDS)-0833, 2021). A site's number counts its element's sites in the structure's order.", "Spin–orbit coupling is left out, which can move the gradients at and beside Ce. In our tests it moved some heavy elements' by next to nothing, and Bi's in Bi₂Se₃ by over half.", "The gradients are those of the magnetic state, whose order, uneven filling of the orbitals or slight distortion can give a site a gradient or an asymmetry that the structure's symmetry forbids. Where it makes a site's atoms differ, the largest is given. An NQR line leaves out the hyperfine field of that order, which would split it.", "The remaining notes are on the crystal's structure and ground state.", "r²SCAN leaves the 4f electron of trivalent Ce at the Fermi level, which can make an insulator a metal. A partly filled 4f shell has several states in r²SCAN, and a calculation can end in one that is up to 0.1 eV per atom above the lowest.", "r²SCAN can give a metal moments that are too large, or that the real one lacks, and can choose the wrong order."], "caution": "Some of these results are doubtful; see the notes after them.", "values": {"sites": {"Ce": {"Vzz_1e21_V_per_m2": null}, "As": {"Vzz_1e21_V_per_m2": -12.5, "asymmetry": 0.1, "Vzz_axis": "at 68° to its shortest bond (to Se)", "isotope": "75As", "quadrupole_coupling_size_MHz": 93.6, "highest_NQR_line_MHz": 46.9}, "O": {"Vzz_1e21_V_per_m2": 0.81, "asymmetry": 0.57, "isotope": "17O", "quadrupole_coupling_size_MHz": 0.5, "highest_NQR_line_MHz": 0.142}, "Se1": {"Vzz_1e21_V_per_m2": 31.8, "asymmetry": 0.04}, "Se2": {"Vzz_1e21_V_per_m2": -43.2, "asymmetry": 0.47}}}, "structure": {"cell": {"a": 4.047, "b": 3.959, "c": 13.899, "beta": 91.58}, "sites": [["Ce", "2e", 0.2434, 0.25, 0.4105], ["As", "2e", 0.3168, 0.25, 0.8671], ["O", "2e", 0.7505, 0.25, 0.499], ["Se", "2e", 0.2662, 0.25, 0.6937], ["Se", "2e", 0.3033, 0.25, 0.1137]], "relaxed_in": "r²SCAN", "starting_structure": "a calculated one, made by putting other elements into a structure from the Materials Project or the Crystallography Open Database and relaxing it with the learned potential PET-OMat"}, "ground_state": {"method": "r²SCAN", "program": "dft", "energy_above_hull_meV_per_atom": 15, "magnetic_order": "ferromagnetic", "kind_of_order_is_decided_in_this_method": false}, "notes_on_the_results": {"notes": ["In 10²¹ V/m², Vzz comes out as +9.29 (asymmetry 0.19) at Ce. That isn't given as a value, since the f shell may be partly filled, and this calculation can't be relied on for which of its orbitals are filled.", "By Löwdin's projections, As's p orbital along the axis of Vzz holds 1.09 electrons, and the two across it 0.87 each on average. These counts move charge from anions to cations, so they compare only between sites with like neighbours, and to about 0.03 electron. In our tests such counts followed large changes of a gradient, but not always those of about 10%.", "At O, Se1 and Se2, a coarser mesh of k-points may change the gradient by up to a quarter, or by 0.04 × 10²¹ V/m² where it is small.", "The remaining notes are on the crystal's structure and ground state.", "The crystal's relaxation began in space group P4/nmm with 10 atoms in the primitive cell, and didn't keep that symmetry.", "The magnetic order is undecided, since the lowest states are too close to rank with confidence."]}, "run_times": {"this_property": ["r²SCAN single point with electric field gradients, 2 runs (20 atoms, spin-polarised): 6.5 min (200 k-points) and 9.5 min (432 k-points) on 16 vCPUs (Intel Xeon).", "r²SCAN single point (20 atoms, 200 k-points, spin-polarised): 8.1 min on 16 vCPUs (Intel Xeon).", "Together these used 6.4 vCPU-hours."]}}